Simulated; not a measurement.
{"formula": "Na2BiPuO6", "space_group": "R3", "property": "magnetic ground state among collinear orders", "method": {"name": "r²SCAN", "program": "dft", "known_error": "On compounds of Ce, Yb and the actinides in our tests, it told rightly whether a magnet has a net moment or is an antiferromagnet in 29 of 41, and gave moments to 30 of 43 that have no magnetic order."}, "notes": ["The moments are spins alone, and a site's is that within a sphere whose radius is about 0.4 of its atom's shortest bond.", "A label such as O1 counts that element's sites, in the structure's order.", "The values with spin–orbit coupling rest on a further run, with no atom moved and the spins started along c. All the others leave it out. A small change in an actinide's spin doesn't show that the coupling matters little.", "A partly filled 5f shell has several states in r²SCAN, and a calculation can end in one that is up to 0.1 eV per atom above the lowest, with another gap and another ranking of the magnetic orders.", "The moments on plutonium are the spins alone, without the orbital moment, which opposes the spin and is usually as large or larger. The real moments on plutonium, and their order, may be quite different, or they may vanish.", "r²SCAN puts the filled 5f levels of plutonium too high and the empty ones too low, so the real gap may be much wider than r²SCAN's, as it was by 1.5 to 2 eV in our tests of three dioxides.", "The ground state's two gaps alone don't show whether spin–orbit coupling has inverted the bands.", "With spin–orbit coupling a gap in r²SCAN is usually too narrow, unless the bands are inverted, so it needn't be nearer the real one than the gap without."], "caution": "Some of these results are doubtful; see the notes after them.", "structure": {"cell": {"a": 5.786, "c": 14.779}, "sites": [["Na", "3a", 0, 0, 0], ["Na", "3a", 0, 0, 0.4946], ["Bi", "3a", 0, 0, 0.2235], ["Pu", "3a", 0, 0, 0.7185], ["O", "9b", 0.0203, 0.4076, 0.4594], ["O", "9b", 0.0778, 0.7101, 0.3037]], "relaxed_in": "r²SCAN", "starting_structure": "a calculated one from the Alexandria database"}, "values": {"magnetic_order": "antiferromagnetic", "kind_of_order_is_decided_in_this_method": true, "net_moment_μB_per_formula_unit": 0.0, "site_moments_μB": {"Pu": [1.26, -1.26], "O1": [0.06, -0.06], "O2": [0.06, -0.06]}, "with_spin_orbit": {"sizes_of_spin_moments_μB": {"Pu": 1.15}}, "without_it_on_the_same_k_points": {"sizes_of_spin_moments_μB": {"Pu": 1.26}}, "list_of_orders": [{"order": "the ground state's order (spins opposed in 2/3 of the Pu–Pu pairs at 5.79 Å and 1/3 at 5.95 Å)", "energy_meV_per_magnetic_atom": -12.0}, {"order": "spins opposed in none of the Pu–Pu pairs at 5.79 Å and all at 5.95 Å", "energy_meV_per_magnetic_atom": -10.2}, {"order": "spins opposed in 2/3 of the Pu–Pu pairs at 5.79 Å and 2/3 at 5.95 Å", "energy_meV_per_magnetic_atom": -4.0}, {"order": "parallel spins", "energy_meV_per_magnetic_atom": 0}]}, "ground_state": {"method": "r²SCAN", "program": "dft", "energy_above_hull_meV_per_atom": 49}, "notes_on_the_results": {"notes": ["By their coarse meshes of k-points, the list's energies can be several meV off.", "Spins are opposed in 2/3 of the Pu–Pu pairs at 5.79 Å and in 1/3 at 5.95 Å. The spins form alternating (101) layers, 4.7 Å apart.", "This is the lowest state found from five collinear starts. The list's distances and energies, per Pu, are from rougher runs with fewer k-points, on the structure relaxed from parallel spins. With the full k-points, and relaxed only where that promised a gain, this state lies 11.9 meV per Pu below parallel spins. Relaxing this order promised next to no gain, so its structure is the one to which the parallel start relaxed. The list leaves out the state without moments, which lies at +706."]}}